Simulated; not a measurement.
{"formula": "MgInSn2", "space_group": "Cmcm", "property": "electric field gradients and quadrupole couplings", "method": {"name": "r²SCAN", "program": "dft", "known_error": "In our tests on 74 crystals, 83 quadrupole couplings of various elements lay typically 10% from the measured ones, and within 25% four times in five, though small ones can be far off."}, "notes": ["The gradients are for atoms at rest. Vzz is the tensor's principal value of largest size. A coupling is the size of eQVzz/h, for the isotope's tabulated quadrupole moment Q (Stone, IAEA, INDC(NDS)-0833, 2021).", "Spin–orbit coupling is left out, which can move the gradients at and beside In and Sn. In our tests it moved some heavy elements' by next to nothing, and Bi's in Bi₂Se₃ by over half.", "The remaining notes are on the crystal's structure and ground state.", "r²SCAN puts grey tin, the reference for Sn, about 0.1 eV per atom too far below white tin, the metal (against the real difference in Mehl et al., arXiv:2010.07168). So a metal's formation energy can be about 0.1 eV too high for each Sn atom, as our fit to measured intermetallics also finds, with a wide scatter. That changes its energy above the hull only where elemental Sn is a competing phase."], "caution": "Some of these results are doubtful; see the notes after them.", "structure": {"cell": {"a": 4.291, "b": 11.049, "c": 8.97}, "sites": [["Mg", "4c", 0, 0.1824, 0.25], ["In", "4c", 0, 0.909, 0.25], ["Sn", "8f", 0, 0.3572, 0.5131]], "relaxed_in": "r²SCAN", "starting_structure": "a calculated one from the Alexandria database"}, "values": {"sites": {"Mg": {"Vzz_1e21_V_per_m2": -0.42, "asymmetry": 0.14, "isotope": "25Mg", "quadrupole_coupling_size_MHz": 2.04, "highest_NQR_line_MHz": 0.61}, "In": {"Vzz_1e21_V_per_m2": 2.84, "asymmetry": 0.71, "Vzz_axis": "along c", "isotope": "115In", "quadrupole_coupling_size_MHz": 53.0, "highest_NQR_line_MHz": 8.46}, "Sn": {"Vzz_1e21_V_per_m2": 8.7, "asymmetry": 0.48}}}, "ground_state": {"method": "r²SCAN", "program": "dft", "energy_above_hull_meV_per_atom": 140, "magnetic_order": "none"}, "notes_on_the_results": {"notes": ["By Löwdin's projections, In's p orbital along the axis of Vzz holds 0.53 electrons, and the two across it 0.66 each on average. These counts move charge from anions to cations, so they compare only between sites with like neighbours, and to about 0.03 electron. In our tests an imbalance of under 0.2 electron followed the gradient poorly.", "At Mg and Sn, a coarser mesh of k-points may change the gradient by up to a quarter, or by 0.04 × 10²¹ V/m² where it is small.", "The remaining notes are on the crystal's structure and ground state.", "The crystal's relaxation moved far from the starting structure.", "Another structure of this formula, one from Alexandria in space group Cmmm, lies 23 meV per atom below the crystal."]}, "run_times": {"this_property": ["r²SCAN single point with electric field gradients, 2 runs (8 atoms): 8 s (864 k-points) and 26 s (1,920 k-points) on 16 vCPUs (Intel Xeon).", "r²SCAN single point (8 atoms, 432 k-points): 48 s on 4 vCPUs (Intel Xeon).", "Together these used 12 vCPU-minutes."]}}